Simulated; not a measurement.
{"formula": "Rb2S5", "space_group": "P2_12_12_1", "property": "band gap under pressure", "method": {"name": "r²SCAN+rVV10, from cells of slightly less and more volume with the shape and atoms relaxed, at 0 K", "program": "dft", "known_error": "In our tests of r²SCAN on nine mostly stiff crystals without moments, the gap's dE/d ln V was on average 1.0 eV from the measured one and its dE/dP 7 meV per GPa, though a soft crystal's error per GPa can be many times that."}, "notes": ["The remaining notes are on the crystal's structure and ground state.", "The gap in r²SCAN+rVV10 is typically 20 to 30% too narrow, by our tests."], "caution": "Some of these results are doubtful; see the notes after them.", "values": {"gap_slope_with_pressure_meV_per_GPa": -18.4, "gap_slope_with_log_volume_eV": 0.3, "least_direct_gap_slope_with_log_volume_eV": 0.54, "hydrostatic_bulk_modulus_GPa": 16.1}, "structure": {"cell": {"a": 6.55, "b": 6.832, "c": 17.377}, "sites": [["Rb", "4a", 0.0782, 0.2528, 0.1609], ["Rb", "4a", 0.1113, 0.419, 0.5151], ["S", "4a", 0.0499, 0.7564, 0.1574], ["S", "4a", 0.0584, 0.6123, 0.8043], ["S", "4a", 0.071, 0.3705, 0.8771], ["S", "4a", 0.0883, 0.9211, 0.5233], ["S", "4a", 0.2499, 0.8287, 0.8487]], "relaxed_in": "r²SCAN+rVV10", "starting_structure": "a calculated one from the Materials Project"}, "ground_state": {"method": "r²SCAN+rVV10", "program": "dft", "energy_above_hull_meV_per_atom": 0, "band_gap_eV": 1.96, "magnetic_order": "none"}, "notes_on_the_results": {"notes": ["With 2% less and more volume (steps of 0.02 in ln V), and the shape and atoms relaxed, the pressure changes by +0.34 and −0.30 GPa, which is a bulk modulus of 16.1 GPa. Each 1% of volume changes a by 0.34%, b by 0.25% and c by 0.40%.", "The r²SCAN+rVV10 gap changes by −6 meV when squeezed and by +6 meV when stretched, so dE/d ln V is 0.30 eV and dE/dP is −18.4 meV per GPa.", "The least direct gap changes by −10 meV when squeezed and by +12 meV when stretched, so its dE/d ln V is 0.54 eV and its dE/dP is −33.6 meV per GPa.", "A slope of under 1 eV in the volume is within the method's error, so even its sign is unsure.", "The remaining notes are on the crystal's structure and ground state.", "The crystal's relaxation moved far from the starting structure.", "Learned potentials relaxed some other structures of this formula and put them higher, and DFT didn't calculate them, so one may still be lower."]}, "run_times": {"this_property": ["r²SCAN+rVV10 relaxation in a fixed cell, 6 runs (28 atoms, 60 k-points): from 37 s (3 steps) to 2.3 min (7 steps) on 16 vCPUs (Intel Xeon), summing to 6.1 min.", "r²SCAN+rVV10 single point with band energies, 3 runs (28 atoms, bands at 36 k-points): from 24 s to 28 s (both of those: 12 k-points) on 16 vCPUs (Intel Xeon), summing to 77 s.", "Together these used 2.0 vCPU-hours."]}}